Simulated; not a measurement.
{"formula": "CsYI4", "space_group": "C2/c", "property": "spin–orbit splittings at the band edges", "method": {"name": "r²SCAN with spin–orbit coupling", "program": "dft", "known_error": "In our tests on 11 semiconductors with no atom heavier than tellurium, r²SCAN's split-off energies were typically 5% under the measured ones (in Carrier and Wei, arXiv:cond-mat/0403409), while its gaps are usually too narrow, and its spin splittings have had only one test against measurement (Sakano et al., arXiv:1205.3005)."}, "notes": ["The bands, and so the gap, were made self-consistent with spin–orbit coupling, with no atom moved.", "The crystal has an inversion, which with time reversal keeps every level twofold, so no band's spins are split.", "Coordinates of k are in the reciprocal axes of the conventional cell.", "The remaining notes are on the crystal's structure and ground state.", "The gap of a halide in r²SCAN+rVV10 is typically 25 to 35% too narrow, by our tests.", "With spin–orbit coupling a gap in r²SCAN+rVV10 is usually too narrow, so it needn't be nearer the real one than the gap without."], "caution": "The crystal's structure or ground state is in some doubt; see the notes after the results.", "structure": {"cell": {"a": 11.847, "b": 16.198, "c": 7.7, "beta": 112.11}, "sites": [["Cs", "4e", 0, 0.2154, 0.25], ["Y", "4e", 0, 0.5724, 0.25], ["I", "8f", 0.1524, 0.4333, 0.1719], ["I", "8f", 0.1745, 0.3037, 0.7221]], "relaxed_in": "r²SCAN+rVV10", "starting_structure": "a calculated one from the Alexandria database"}, "values": {"r²SCAN_gap_without_the_coupling_eV": 3.37, "r²SCAN_gap_with_the_coupling_eV": 3.12, "valence_top_at": "Γ", "conduction_bottom_at": "near k = (0.21, 0.96, −0.44)", "valence_spin_splitting_meV": 0, "valence_spin_splitting_coefficient_α_eV_Å": 0, "conduction_spin_splitting_meV": 0, "conduction_spin_splitting_coefficient_α_eV_Å": 0}, "ground_state": {"method": "r²SCAN+rVV10", "program": "dft", "energy_above_hull_meV_per_atom": 70, "magnetic_order": "none"}, "notes_on_the_results": {"notes": ["Without the coupling, neither edge is a threefold level that lies clear of the other bands, so no split-off energy is given.", "The remaining notes are on the crystal's structure and ground state.", "The crystal's relaxation moved far from the starting structure."]}, "run_times": {"this_property": ["r²SCAN single point, 2 runs (12 atoms): 25 s (18 k-points) and 55 s (60 k-points) on 4 vCPUs (Intel Xeon).", "r²SCAN single point with band energies, 3 runs (12 atoms, 18 k-points): from 7 s (bands at 26 k-points) to 11 s (bands at 61 k-points) on 16 vCPUs (AMD EPYC), summing to 28 s.", "r²SCAN+SOC single point with band energies (12 atoms, 18 k-points, with a search for the band edges over many further k-points): 15 s on 16 vCPUs (AMD EPYC).", "Together these used 17 vCPU-minutes."]}}